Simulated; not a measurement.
{"formula": "Na3SmBr6", "space_group": "R-3", "property": "point defect", "of": {"defect": "Hf on Sm's site"}, "method": {"name": "HSE06 supercell at one k-point, with the atoms held where r²SCAN+rVV10 left them after a search in PBEsol, and corrected for its size", "program": "VASP 6.6.1, with our DFT code for the band gap and the permittivities, and pydefect 0.10.1 for the correction"}, "notes": ["Charges from +1 to −1 were calculated, in a supercell of 50 atoms whose images lie 10.8 Å apart. There, at one mean-value k-point, away from Γ, VASP relaxed eleven defect structures with PBEsol, and then, with r²SCAN+rVV10, the best at each charge that the defect held. A relaxation stops, often at its first step in the second functional, once it is predicted to gain under 4 meV more in the first or 8 meV in the second, and that gain is counted. One that runs out of steps may have up to 50 meV left. The size correction (after Kumagai and Oba) uses a static permittivity of 5.7 to 7.9 by axis.", "Where Hf has a partly filled d or f shell, its levels are less sure, since its structures and spins come from semilocal functionals, and a hybrid too can misplace such a shell.", "Each charge's spin was chosen at a k-point that splits degenerate levels, and in PBEsol unless another came close there, so a higher one may be the true one. Only the nearest neighbours are listed, so longer bonds may be left out.", "The remaining notes are on the crystal's structure and ground state.", "Sm is calculated as trivalent, with its 4f electrons held in the core, so their moment and levels are left out. Its PAW file is pslibrary's, regenerated with an added f projector that was set by agreement with VASP.", "Sm's empty 4f level may really lie below the conduction band, and narrow the gap.", "The gap in r²SCAN+rVV10 is usually too narrow, unless a real 4f level lies inside it."], "caution": "Some of these results are doubtful; see the notes after them.", "structure": {"cell": {"a": 7.297, "c": 20.157}, "sites": [["Na", "3a", 0, 0, 0], ["Na", "6c", 0, 0, 0.3116], ["Sm", "3b", 0, 0, 0.5], ["Br", "18f", 0.0137, 0.3646, 0.252]], "relaxed_in": "r²SCAN+rVV10", "starting_structure": "a calculated one from the Open Quantum Materials Database"}, "values": {"host_band_gap_eV": 5.59, "stable_charges": [1, 0, -1], "transition_levels": [{"charges": "+1/0", "above_valence_band_eV": 3.92, "below_conduction_band_eV": 1.67}, {"charges": "0/-1", "above_valence_band_eV": 5.45, "below_conduction_band_eV": 0.13}]}, "ground_state": {"method": "r²SCAN+rVV10", "program": "our DFT code", "energy_above_hull_meV_per_atom": 38, "magnetic_order_without_4f_moments": "none"}, "notes_on_the_results": {"notes": ["VASP then ran HSE06 on three of the defect's structures and on the perfect cell, with the atoms held. Those are the states that were stable in r²SCAN or might become so, with any other spin that lay lowest in PBEsol but that neither of the two could hold, and the hybrid hasn't tested any other charge. The valence-band top is the perfect cell's highest level, moved by r²SCAN's step from its k-point to the true top, and the gap of 5.6 eV is HSE06's by our DFT code. The 4f electrons of Sm are held in the core, so any band edge, level or trapping that they would bring is left out.", "As the Fermi level rises through the gap, the defect's charge goes from +1 to 0, then −1. (+1/0) lies 3.92 eV above the valence-band top and 1.67 eV below the conduction-band bottom. (0/−1) lies 5.45 eV above the valence-band top and 0.13 eV below the conduction-band bottom.", "Counting from the valence-band top, the study from r²SCAN+rVV10's energies, in the same gap, has (+1/0) at 3.91 eV; (0/−1) at 5.29 eV.", "At a charge of +1, it has 6 Br at 2.61 Å, where Sm had 6 Br at 2.85 Å. At a charge of 0, with one unpaired electron and 98% of the atoms' spin on one Hf, it has 6 Br at 2.70 Å, where Sm had 6 Br at 2.85 Å. At a charge of −1, with two unpaired electrons and 96% of the atoms' spin on one Hf, it has 6 Br at 2.77 Å, where Sm had 6 Br at 2.85 Å.", "In the study in r²SCAN, the last electron at a charge of −1 is bound hardly more deeply, if at all, than one that traps itself in the perfect crystal, which gains 0.51 eV with its self-interaction avoided. So it may belong or pass to the host, and that charge may not be stable. HSE06 often makes so wide a gap too narrow, by a few tenths of an eV or, in the widest, by over 2 eV, so levels may lie further from one edge or both than is given, and one just inside the true gap may be missed.", "The remaining notes are on the crystal's structure and ground state.", "Another structure of this formula, one built by analogy with a form of Na₃GdBr₆, in space group R3, lies 13 meV per atom below the crystal."], "on_the_method": {"known_error": "Twenty donors' levels were 0.13 eV from measured ones on average, but the eight deeper than 0.1 eV were 0.3 off and the worst 1.2."}}, "run_times": {"this_property": ["Our DFT code, r²SCAN single point, 2 runs (10 atoms): 8 s (50 k-points) and 13 s (5×5×5 k-mesh) on 4 vCPUs (Intel Xeon).", "Our DFT code, r²SCAN single point with band energies, 4 runs (10 atoms): from 11 s (50 k-points, bands at 19 k-points) to 15 s (50 k-points, bands at 47 k-points) on 4 vCPUs (Intel Xeon), summing to 52 s.", "Our DFT code, HSE06 single point with band energies (10 atoms, 16 k-points, bands at 4 k-points): 45 s on 16 vCPUs (Intel Xeon).", "Our DFT code, r²SCAN DFPT Γ-point phonons, permittivity and Born charges with their ground state (10 atoms, 50 k-points, 72-point k-mesh for the field's response in a reduced basis, 256-point k-mesh for the sum of the electric susceptibility): 3.4 min on 16 vCPUs (Intel Xeon).", "pydefect, finite-size charge corrections, 12 runs: 2 to 4 s each on 4 vCPUs, summing to 29 s.", "Its runs, timed or not, include those on the perfect crystal, and the semilocal search for the defect's structures."]}}